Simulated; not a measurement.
{"formula": "Mg2Al3Ge", "space_group": "R-3m", "property": "Bader charges", "method": {"name": "r²SCAN, with Bader's analysis of the density", "program": "our DFT code", "known_error": "In our tests on over 100 crystals, our DFT code's and VASP's mean charges of an element differed by 0.01 e in the median, and by about 0.3 e at most, in perchlorates, where our DFT code's match a calculation with all the electrons."}, "notes": ["A Bader charge is not an oxidation state: in a salt it's usually smaller, and in an alloy it also counts how the atoms share the space.", "Our own script averages the atoms' charges, and gives any maximum of the density on a bond between two like atoms of a non-metal or metalloid to those atoms.", "Electrons between the atoms, as in an electride, count as an atom's unless the density has a maximum there."], "values": {"mean_charges_e": {"Mg": 1.54, "Al": -0.29, "Ge": -2.23}, "mean_basin_volumes_Å3": {"Mg": 7.1, "Al": 21.3, "Ge": 31.5}}, "structure": {"cell": {"a": 5.397, "c": 13.035}, "sites": [["Mg", "6c", 0, 0, 0.3772], ["Al", "9d", 0.5, 0, 0.5], ["Ge", "3a", 0, 0, 0]], "relaxed_in": "r²SCAN", "starting_structure": "a calculated one from the Alexandria database"}, "ground_state": {"method": "r²SCAN", "program": "our DFT code", "energy_above_hull_meV_per_atom": 192, "magnetic_order": "none"}, "run_times": {"this_property": ["Our DFT code, r²SCAN single point with Bader charges (6 atoms, 1,024 k-points): 18 s on 4 vCPUs (Intel Xeon)."]}}